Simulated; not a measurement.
{"formula": "MgTi4Ni5", "space_group": "P4/mmm", "property": "Bader charges", "method": {"name": "r²SCAN, with Bader's analysis of the density", "program": "our DFT code", "known_error": "In our tests on over 100 crystals, our DFT code's and VASP's mean charges of an element differed by 0.01 e in the median, and by about 0.3 e at most, in perchlorates, where our DFT code's match a calculation with all the electrons."}, "notes": ["Sites are numbered by element in the order of the structure's list, and are given only where an element's atoms differ by 0.05 e or more.", "A Bader charge is not an oxidation state: in a salt it's usually smaller, and in an alloy it also counts how the atoms share the space.", "Our own script averages the atoms' charges, and gives any maximum of the density on a bond between two like atoms of a non-metal or metalloid to those atoms.", "Electrons between the atoms, as in an electride, count as an atom's unless the density has a maximum there."], "values": {"mean_charges_e": {"Mg": 1.54, "Ti": 1.35, "Ni": -1.39}, "charges_of_unlike_sites_e": {"Ni1": -1.34, "Ni2": -1.54, "Ni3": -1.27}, "mean_basin_volumes_Å3": {"Mg": 6.0, "Ti": 9.9, "Ni": 18.0}}, "structure": {"cell": {"a": 2.991, "c": 15.191}, "sites": [["Mg", "1a", 0, 0, 0], ["Ti", "2g", 0, 0, 0.2028], ["Ti", "2g", 0, 0, 0.4017], ["Ni", "1d", 0.5, 0.5, 0.5], ["Ni", "2h", 0.5, 0.5, 0.1183], ["Ni", "2h", 0.5, 0.5, 0.3024]], "relaxed_in": "r²SCAN", "starting_structure": "a calculated one from the Alexandria database"}, "ground_state": {"method": "r²SCAN", "program": "our DFT code", "energy_above_hull_meV_per_atom": 56, "magnetic_order": "none"}, "run_times": {"this_property": ["Our DFT code, r²SCAN single point with Bader charges (10 atoms, 676 k-points): 33 s on 4 vCPUs (AMD EPYC)."]}}